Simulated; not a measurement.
{"formula": "Sr3Ag2Fe2O5Se2", "space_group": "I4/mmm", "property": "Bader charges", "method": {"name": "r²SCAN, with Bader's analysis of the density", "program": "our DFT code", "known_error": "In our tests on over 100 crystals, our DFT code's and VASP's mean charges of an element differed by 0.01 e in the median, and by about 0.3 e at most, in perchlorates, where our DFT code's match a calculation with all the electrons."}, "notes": ["Sites are numbered by element in the order of the structure's list, and are given only where an element's atoms differ by 0.05 e or more.", "A Bader charge is not an oxidation state: in a salt it's usually smaller, and in an alloy it also counts how the atoms share the space.", "Our own script averages the atoms' charges, and gives any maximum of the density on a bond between two like atoms of a non-metal or metalloid to those atoms.", "The remaining notes are on the crystal's structure and ground state.", "r²SCAN can choose the wrong magnetic order, or give one to a crystal that really has none."], "caution": "The crystal's structure or ground state is in some doubt; see the notes after the results.", "structure": {"cell": {"a": 3.986, "c": 28.394}, "sites": [["Ag", "4d", 0, 0.5, 0.25], ["Sr", "2a", 0, 0, 0], ["Sr", "4e", 0, 0, 0.1296], ["Fe", "4e", 0, 0, 0.4345], ["O", "2b", 0, 0, 0.5], ["O", "8g", 0, 0.5, 0.074], ["Se", "4e", 0, 0, 0.3178]], "relaxed_in": "r²SCAN", "starting_structure": "a calculated one from the Open Quantum Materials Database"}, "values": {"mean_charges_e": {"Ag": 0.26, "Sr": 1.58, "Fe": 1.73, "O": -1.34, "Se": -1.01}, "charges_of_unlike_sites_e": {"Sr1": 1.64, "Sr2": 1.54, "O1": -1.28, "O2": -1.35}, "mean_basin_volumes_Å3": {"Ag": 18.3, "Sr": 16.7, "Fe": 8.5, "O": 13.3, "Se": 27.7}}, "ground_state": {"method": "r²SCAN", "program": "our DFT code", "energy_above_hull_meV_per_atom": 0, "magnetic_order": "antiferromagnetic"}, "notes_on_the_results": {"notes": ["The remaining notes are on the crystal's structure and ground state.", "Without a U, the gap in r²SCAN of a compound with moments on an open d shell can be several times too narrow."]}, "run_times": {"this_property": ["Our DFT code, r²SCAN single point with Bader charges (28 atoms, 80 k-points, spin-polarised): 74 s on 16 vCPUs (AMD EPYC)."]}}